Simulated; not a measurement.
{"formula": "CaPbCdO2Cl2", "space_group": "Cm", "property": "band gap", "method": {"name": "HSE06, without phonons or spin–orbit coupling, but for the values that name the coupling", "program": "dft", "known_error": "In our tests on ten halides of Tl or Pb, HSE06 without spin–orbit coupling missed the measured gap by 0.3 eV on average, either way."}, "notes": ["HSE06's band edges were sought on its k-mesh, at points where the ground state's bands lie at or near their edges, and where its own levels pointed to a narrower gap. So a place that symmetry doesn't fix is usually taken from those bands, and is only rough.", "The change that spin–orbit coupling makes to the gap is from HSE06 made self-consistent with it.", "In our tests on five halides of Tl or Pb, HSE06's gap with the coupling was 0.4 to 1.0 eV narrower than the measured one.", "Coordinates of k are in the reciprocal axes of the conventional cell."], "values": {"band_gap_eV": 4.04, "gap_type": "indirect", "valence_top_at": "zone-boundary point k = (0, 0, 0.5)", "conduction_bottom_at": "zone-boundary point k = (1, 0, −0.5)", "least_direct_gap_eV": 4.14, "least_direct_gap_at": "near k = (1.11, 0, −0.24)", "band_gap_with_spin_orbit_eV": 3.84, "least_direct_gap_with_spin_orbit_eV": 3.91}, "structure": {"cell": {"a": 12.49, "b": 3.827, "c": 7.249, "beta": 122.68}, "sites": [["Ca", "2a", 0, 0, 0], ["Pb", "2a", 0.4065, 0, 0.5275], ["Cd", "2a", 0.2081, 0, 0.7557], ["O", "2a", 0.0264, 0, 0.7051], ["O", "2a", 0.3951, 0, 0.8266], ["Cl", "2a", 0.627, 0, 0.3803], ["Cl", "2a", 0.7854, 0, 0.0683]], "relaxed_in": "r²SCAN", "starting_structure": "a calculated one from the Open Quantum Materials Database"}, "ground_state": {"method": "r²SCAN", "program": "dft", "energy_above_hull_meV_per_atom": 20, "band_gap_eV": 3.39, "band_gap_with_spin_orbit_eV": 3.17, "magnetic_order": "none"}, "run_times": {"this_property": ["HSE06 single point with band energies, 2 runs (7 atoms): 6 s (36 k-points, bands at 5 k-points) and 11 s (45 k-points, bands at 8 k-points) on 16 vCPUs (AMD EPYC).", "HSE06+SOC single point with band energies (7 atoms, 36 k-points, bands at 5 k-points): 47 s on 16 vCPUs (AMD EPYC).", "Together these used 17 vCPU-minutes."]}}